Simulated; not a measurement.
{"series": "Selective deposition: each precursor, with no inhibitor, on two surfaces. The first is Si(110), with one H on each top Si atom, and the second is amorphous SiO₂ with 4.1 OH per nm²", "what_changes": "the precursor", "about": "These values are gathered from the members' own records, and the series may have further members that aren't given here. A pair of members is compared in the methods that have both. The methods disagree on it if two put it in opposite orders, each by more than any stated margin, and it's otherwise too close to tell if one is within that margin. Signs are counted likewise. A percentage is null where the mean size is within the margin. Agreement between methods doesn't show that they're right.", "quantities": [{"quantity": "log₁₀ of the precursor's uptake on the first surface over that on the second, at 250 °C", "methods_and_checks": ["Plane-wave PAW DFT, on periodic slabs. Learned potentials quenched any glass and proposed the poses and paths, and r²SCAN+rVV10 refined the lowest, so it gives the structures, bond lengths and charges. The other functionals' energies are single points on those structures, with hybrids only where the slab has a gap. A lower pose or path may exist, and only a few sorts of first reaction were searched. Rates are by transition-state theory, with the precursor at 10 Pa, and some vibrations only estimated. They can't exceed the collisions, so methods that reach that limit agree whatever their barriers. The precursor's uptake is how often an empty site gains it for at least a second. Where the bound molecule stays that long, every collision is assumed to count, less any that a calculated saddle before that state turns back. Otherwise it's the collisions times the chance of its likeliest reaction that leaves its central atom there. It has a range where a product can fall back or carry that atom off, or where the whole molecule, if it ignored its neighbours, would fill most sites but leaves within a second, as the further step that uses that state up takes a second or no time. Where r²SCAN+rVV10 has a by-product leave within that second, its calculated exit is the further step, and gives no range. A method that gives a member such a range has no value for it, so the tallies leave it out, and can overstate the agreement. An H that splits off on a metal is assumed not to return. rev-vdW-DF2 and optB88-vdW are close kin, so their agreement shows little. A star marks what is bound to the surface, and ·H a molecule or ligand that has taken up a hydrogen. This method's transition states missed our check against measurements: r²SCAN+rVV10 put 18 of 19, mostly of small molecules on silicon and metals, lower against the gas than experiments do, and was off by 0.38 eV on average (76% of their mean size, or 3.7 decades in a rate at 250 °C), and rev-vdW-DF2 by 0.30 eV (59%). A second check judged r²SCAN+rVV10's mean errors by pass marks that we fixed beforehand. Its measurements are mostly of small molecules, and its desorptions mostly of weakly bound ones, near 200 K. The 55 free-energy barriers to desorption from metals were 22% off, mostly too high, which passes, but is no better than guessing one value for all (rev-vdW-DF2 was 30% off, mostly too low, and misses). Without Au and Ag r²SCAN+rVV10's error is 32%, which would miss. The 31 on bare oxides and graphite were 18% off, which passes (rev-vdW-DF2 was 29% off, and misses). The 20 prefactors of desorption were 1.5 decades off, mostly too high, which only just passes, but is no better than guessing one value for all. The 16 free-energy barriers to a first reaction on metals were 26% off, mostly too low, which misses (rev-vdW-DF2 was 26% off, mostly too low, and misses). The 14 free-energy barriers to a layer's decomposition on metals were 51% off, mostly too high, which misses, and is no better than guessing one value for all (rev-vdW-DF2 was 50% off, and misses). The worst was four times too high, in a perfect layer that left its fragments no free site, and 3 more layers gave no value. The 10 chances that a precursor reacts at a collision were 4.2 decades off, too high in 8, which misses, and is no better than guessing one value for all (rev-vdW-DF2 was 4.0 decades off, too high in 8, and misses). About half of those references are our estimates from the dose that saturates a face, whereas the calculation is for its best site. The 12 chances that H₂ or CH₄ reacts at a collision with a metal were 1.6 decades off, too high in 12, which passes (rev-vdW-DF2 was 1.0 decades off, too high in 10, and passes). The 43 full layers' densities were 27% off, which misses. On metals the outcome was right for 42 of 43 molecules that react on heating, and 18 of 27 that leave whole, which misses. Another 5 of its slowest cases hadn't ended. No rate was checked for a precursor of Mo, Ru or Hf, on a native oxide, or for any precursor on a layer. Such calculations failed our test of whether they predict a measured selectivity. A kinetic rule, which we fixed beforehand, turned their energies into a call of growth on one surface, on the other, or with no selectivity. It was right for 22 of 50 published cases (44%), where always saying “no selectivity” is right for 25. Of the 25 selective cases it got 6 and had 3 backwards, and it called 9 of the other 25 selective. Where all the functionals agreed it was right for 19 of 38. On 24 further cases it got 11, as does that same guess. This tests the slabs, the energies and that rule together, and says nothing of any one energy's accuracy. The simpler comparisons of rates that are given here weren't tested themselves, and neither they nor the methods' agreement should be read as a forecast of whether or where a film grows. Each surface is one small, ideal patch, which is taken to stay as it is. A rate is that of the most reactive site that was found, however scarce, so a face with few such sites can seem as reactive as one with many. Steps, grain boundaries, dirt, later reactions, the precursor's decomposition in the gas and the growth of nuclei are left out, so a ratio of first steps' rates isn't a film's selectivity."], "members": [{"member": "AsH₃ [arsine]", "note": "By r²SCAN+rVV10, on H-terminated Si(110) the precursor is taken up by reacting (Si–H* + AsH₃ → Si–AsH₂* + H₂), at under 10^-10 s⁻¹. On SiO₂ the precursor is taken up by reacting (AsH₃ → AsH₂* + H*, with the H going to the face's O, opening one of the face's Si–O bonds), at under 10^-10 s⁻¹. Its calculated uptake is left undecided between the two by all 5 methods. It's under 10^-4 s⁻¹ on both by all 5 methods."}, {"member": "BCl₃ [boron trichloride]", "note": "By r²SCAN+rVV10, on H-terminated Si(110) the precursor is taken up by reacting (Si–H* + BCl₃ → Si–BCl₂* + HCl), at under 10^-10 s⁻¹, or at about 10^-8 s⁻¹ if the product of another path (Si–H* + BCl₃ → Si–Cl* + BHCl₂), which can fall back or desorb, is used up at once. On SiO₂ the precursor is taken up by reacting (O–H* + BCl₃ → O–BCl₂* + HCl), at about 10^4 s⁻¹. Its calculated uptake is at least tenfold faster on SiO₂ by all 5 methods."}, {"member": "B₂H₆ [diborane]", "note": "By r²SCAN+rVV10, on H-terminated Si(110) the precursor is taken up by reacting (Si–H* + B₂H₆ → Si–B₂H₅* + H₂), at under 10^-10 s⁻¹. On H-terminated Si(110) that reaction may have an easier way than the one that is given, so the rate may be too low. On SiO₂ the precursor is taken up by reacting (O–H* + B₂H₆ → O–BH₂* + BH₃* + H₂, with further changes of bonds), at about 10^-5 s⁻¹. Its calculated uptake is at least tenfold faster on SiO₂ by all 5 methods. It's under 10^-4 s⁻¹ on both by all 5 methods. Its reaction on H-terminated Si(110) has these doubts. Another proposed path, which might be lower, came to nothing in DFT. Its reaction on SiO₂ has these doubts. Bonds other than its own changed too, and the energies include that.", "r²SCAN+rVV10": -8.3, "rev-vdW-DF2": -7.6, "optB88-vdW": -9.0, "HSE06-D3(BJ)": -7.8, "ωB97M-V": -10.9}, {"member": "GeCl₄ [germanium tetrachloride]", "note": "By r²SCAN+rVV10, on H-terminated Si(110) the precursor's uptake isn't known here. On SiO₂ the precursor is taken up by reacting (O–H* + GeCl₄ → O–GeCl₃* + HCl), at about 10^-4 s⁻¹. On SiO₂ part of that reaction's way has no calculated top, so the rate may be too high. Its reaction on SiO₂ has these doubts. "}, {"member": "GeH₄ [germane]", "note": "By r²SCAN+rVV10, on H-terminated Si(110) the precursor is taken up by reacting (Si–H* + GeH₄ → Si–GeH₃* + H₂), at under 10^-10 s⁻¹. On H-terminated Si(110) part of that reaction's way has no calculated top, so the rate may be too high. On SiO₂ the precursor is taken up by reacting (O–H* + GeH₄ → O–GeH₃* + H₂), at under 10^-10 s⁻¹. Its calculated uptake is at least tenfold faster on SiO₂ by all 5 methods. It's under 10^-4 s⁻¹ on both by all 5 methods. Its reaction on H-terminated Si(110) has these doubts. Its path stops while the new Ge–Si bond is still long, and the product that is given is the finished one. No barrier between the two was searched for, so the rate is an upper limit.", "r²SCAN+rVV10": -7.0, "rev-vdW-DF2": -5.8, "optB88-vdW": -6.7, "HSE06-D3(BJ)": -6.1, "ωB97M-V": -10.2}, {"member": "Ge₂H₆ [digermane]", "note": "By r²SCAN+rVV10, on H-terminated Si(110) the precursor is taken up by reacting (Ge₂H₆ → GeH₂(GeH₃)* + H*, opening one of the face's Si–Si bonds), at under 10^-10 s⁻¹. On H-terminated Si(110) part of that reaction's way has no calculated top, so the rate may be too high. On SiO₂ the precursor is taken up by reacting (O–H* + Ge₂H₆ → O–GeH₂(GeH₃)* + H₂), at under 10^-10 s⁻¹. Its calculated uptake is at least tenfold faster on SiO₂ by all 5 methods. It's under 10^-4 s⁻¹ on both by all 5 methods. Its reaction on H-terminated Si(110) has these doubts. A stretch of its way has no located saddle, and a higher one may lie there.", "r²SCAN+rVV10": -8.4, "rev-vdW-DF2": -7.8, "optB88-vdW": -8.9, "HSE06-D3(BJ)": -6.4, "ωB97M-V": -10.3}, {"member": "Hf(MeCp)₂Me(OMe) [methoxo(methyl)bis(methylcyclopentadienyl)hafnium]", "note": "By r²SCAN+rVV10, on H-terminated Si(110) the precursor is taken up by reacting (Si–H* + Hf(MeCp)₂Me(OMe) → Si–Hf(MeCp)₂(OMe)* + CH₄), at under 10^-10 s⁻¹. On SiO₂ the precursor is taken up by reacting (O–H* + Hf(MeCp)₂Me(OMe) → O–Hf(MeCp)₂(OMe)* + CH₄), at about 10^3 s⁻¹. Its calculated uptake is at least tenfold faster on SiO₂ by all 4 methods. Its reaction on SiO₂ has these doubts. Another proposed path, which might be lower, came to nothing in DFT.", "r²SCAN+rVV10": -15.2, "rev-vdW-DF2": -14.5, "optB88-vdW": -14.0, "HSE06-D3(BJ)": -13.6}, {"member": "Hf(NEtMe)₄ [tetrakis(ethylmethylamido)hafnium]", "note": "By r²SCAN+rVV10, on H-terminated Si(110) the precursor is taken up by reacting (Si–H* + Hf(NEtMe)₄ → Si–Hf(NEtMe)₃* + HNEtMe), at about 10^-4 s⁻¹. On H-terminated Si(110) part of that reaction's way has no calculated top, so the rate may be too high. On SiO₂ the precursor is taken up by reacting (O–H* + Hf(NEtMe)₄ → O–Hf(NEtMe)₃* + HNEtMe, with further changes of bonds), at about 10^4 s⁻¹. On SiO₂ DFT didn't search for a barrier on the way to that path's start, so the rate may be too high. Its calculated uptake is at least tenfold faster on SiO₂ by all 5 methods. Its binding on H-terminated Si(110) has these doubts. The bound molecule comes within 2.7 Å of its periodic image, so its energy includes that contact. Its reaction on H-terminated Si(110) has these doubts. Its saddle is that of one stage of the reaction, and wasn't joined to the reactants and the product, so a higher one may lie on the way. On its path the molecule comes near its periodic image, so the values include that contact. Its reaction on SiO₂ has these doubts. Bonds other than its own changed too, and the energies include that.", "r²SCAN+rVV10": -7.6, "rev-vdW-DF2": -7.4, "optB88-vdW": -5.1, "HSE06-D3(BJ)": -5.7, "ωB97M-V": -8.4}, {"member": "HfCl₄ [hafnium tetrachloride]", "note": "By r²SCAN+rVV10, on H-terminated Si(110) the precursor is taken up by reacting (Si–H* + HfCl₄ → Si–HfCl₃* + HCl), at under 10^-10 s⁻¹. On SiO₂ the precursor is taken up by reacting (O–H* + HfCl₄ → O–HfCl₃* + HCl), at about 10^4 s⁻¹. Its calculated uptake is at least tenfold faster on SiO₂ by all 5 methods."}, {"member": "HfCp(NMe₂)₃ [(cyclopentadienyl)tris(dimethylamido)hafnium]", "note": "By r²SCAN+rVV10, on H-terminated Si(110) the precursor is taken up by reacting (Si–H* + HfCp(NMe₂)₃ → Si–Hf(C₅H₅)(NMe₂)₂* + HNMe₂), at about 10^-4 s⁻¹. On H-terminated Si(110) part of that reaction's way has no calculated top, so the rate may be too high. On SiO₂ the precursor is taken up by reacting (O–H* + HfCp(NMe₂)₃ → O–Hf(C₅H₅)(NMe₂)₂* + HNMe₂), at about 10^4 s⁻¹. Its calculated uptake is at least tenfold faster on SiO₂ by all 5 methods. Its reaction on H-terminated Si(110) has these doubts. Its saddle is that of one stage of the reaction, and wasn't joined to the reactants and the product, so a higher one may lie on the way. Its binding on SiO₂ has these doubts. One of its paths starts from a minimum at about -1.8 eV in r²SCAN+rVV10, which lies below the bound molecule but wasn't counted as whole. A molecule that settles there is held more firmly, and may face higher barriers, than is given.", "r²SCAN+rVV10": -8.2, "rev-vdW-DF2": -8.2, "optB88-vdW": -6.6, "HSE06-D3(BJ)": -6.7, "ωB97M-V": -8.9}, {"member": "Mo(CO)₆ [hexacarbonylmolybdenum]", "note": "By r²SCAN+rVV10, on H-terminated Si(110) the precursor is taken up by reacting (Mo(CO)₆ → Mo(CO)₅* + CO), at under 10^-10 s⁻¹. On SiO₂ the precursor is taken up by reacting (Mo(CO)₆ → Mo(CO)₅* + CO), at about 10^-5 s⁻¹. Its calculated uptake is at least tenfold faster on SiO₂ by all 5 methods. It's under 10^-4 s⁻¹ on both by r²SCAN+rVV10 and rev-vdW-DF2. Its binding on H-terminated Si(110) has these doubts. D3's coefficients for Mo switch near these structures, by a step of about 0.09 eV for each such atom, so HSE06-D3(BJ)'s values are less sure.", "r²SCAN+rVV10": -6.7, "rev-vdW-DF2": -5.5, "optB88-vdW": -7.1, "HSE06-D3(BJ)": -6.2, "ωB97M-V": -6.6}, {"member": "MoCl₅ [molybdenum pentachloride]", "note": "By r²SCAN+rVV10, on H-terminated Si(110) the precursor is taken up by reacting (Si–H* + MoCl₅ → Si–MoCl₄* + HCl), at about 10^-4 s⁻¹, or at about 10^-2 s⁻¹ if the product of another path (MoCl₅ → MoCl₅*, with new covalent bonds), which can fall back, is used up at once. On SiO₂ the precursor is taken up by reacting (O–H* + MoCl₅ → O–MoCl₄* + HCl), at about 10^3 s⁻¹. Its calculated uptake is at least tenfold faster on SiO₂ by all 4 methods. Its reaction on H-terminated Si(110) has these doubts. The total spin changes on its way, and that crossing wasn't calculated. Its reaction on SiO₂ has these doubts. Another proposed path, which might be lower, came to nothing in DFT.", "HSE06-D3(BJ)": -4.0}, {"member": "MoOCl₄ [tetrachlorooxomolybdenum]", "note": "By r²SCAN+rVV10, on H-terminated Si(110) the precursor is taken up by reacting (Si–H* + MoOCl₄ → Si–MoOCl₃* + HCl), at about 10^-5 s⁻¹, or at about 10^-4 s⁻¹ if the product of another path (Si–H* + MoOCl₄ → Si–(MoOCl₄·H)*), which can fall back, is used up at once. On H-terminated Si(110) that reaction may have an easier way than the one that is given, so the rate may be too low. On SiO₂ the precursor is taken up by reacting (O–H* + MoOCl₄ → O–MoOCl₃* + HCl), at about 10^1 s⁻¹. On SiO₂ that reaction may have an easier way than the one that is given, so the rate may be too low. Its calculated uptake is at least tenfold faster on SiO₂ by all 4 methods. Its binding on H-terminated Si(110) has these doubts. In r²SCAN+rVV10 both the bound molecule and the face have gained spin, so an electron has probably moved between them, and the binding includes that. D3's coefficients for Mo switch near these structures, by a step of about 0.09 eV for each such atom, so HSE06-D3(BJ)'s values are less sure. Its reaction on H-terminated Si(110) has these doubts. Another proposed path, which might be lower, came to nothing in DFT. The total spin changes on its way, and that crossing wasn't calculated. Its reaction on SiO₂ has these doubts. Its top is that of an earlier step, on the one way that DFT traced back from its path's start, and another way might be lower.", "HSE06-D3(BJ)": -3.4}, {"member": "PCl₃ [phosphorus trichloride]", "note": "By r²SCAN+rVV10, on H-terminated Si(110) the precursor is taken up by reacting (Si–H* + PCl₃ → Si–PCl₂* + HCl), at under 10^-10 s⁻¹. On SiO₂ the precursor is taken up by reacting (O–H* + PCl₃ → O–PCl₂* + HCl), at about 10^-8 s⁻¹. Its calculated uptake is at least tenfold faster on SiO₂ by all 4 methods. It's under 10^-4 s⁻¹ on both by all 4 methods.", "r²SCAN+rVV10": -8.1, "rev-vdW-DF2": -6.5, "optB88-vdW": -7.3}, {"member": "PH₂(tBu) [(tert-butyl)phosphine]", "note": "By r²SCAN+rVV10, on H-terminated Si(110) the precursor is taken up by reacting (PH₂(tBu) → PH(tBu)* + H*, opening one of the face's Si–Si bonds), at under 10^-10 s⁻¹. On SiO₂ the precursor is taken up by reacting (PH₂(tBu) → C₄H₁₀P* + H*, by P–H scission, with the H going to the face's O, opening one of the face's Si–O bonds), at under 10^-10 s⁻¹. On SiO₂ that reaction may have an easier way than the one that is given, so the rate may be too low. On SiO₂ a reaction whose path wasn't found could be faster. Its calculated uptake is at least tenfold faster on H-terminated Si(110) by all 5 methods. It's under 10^-4 s⁻¹ on both by all 5 methods. Its reaction on SiO₂ has these doubts. Another proposed path, which might be lower, came to nothing in DFT. A path with a saddle 0.29 eV lower was passed over, for its poorer product or its other stages."}, {"member": "PH₃ [phosphine]", "note": "By r²SCAN+rVV10, on H-terminated Si(110) the precursor is taken up by reacting (PH₃ → PH₂* + H*, opening one of the face's Si–Si bonds), at under 10^-10 s⁻¹. On SiO₂ the precursor is taken up by reacting (PH₃ → PH₂* + H*, with the H going to the face's O, opening one of the face's Si–O bonds), at under 10^-10 s⁻¹. Its calculated uptake is at least tenfold faster on H-terminated Si(110) by all 5 methods. It's under 10^-4 s⁻¹ on both by all 5 methods.", "ωB97M-V": 2.4}, {"member": "Ru(tmm)(CO)₃ [tricarbonyl(trimethylenemethane)ruthenium]", "note": "By r²SCAN+rVV10, on H-terminated Si(110) the precursor is taken up by reacting (Si–H* + Ru(tmm)(CO)₃ → Si–Ru(CO)₃(tmm·H)*), at under 10^-10 s⁻¹. On H-terminated Si(110) the top is no saddle, so the rate is rough. On SiO₂ the precursor is taken up by reacting (O–H* + Ru(tmm)(CO)₃ → O–Ru(CO)₃(tmm·H)*), at about 10^-4 s⁻¹. Its calculated uptake is at least tenfold faster on SiO₂ by all 5 methods. Its reaction on H-terminated Si(110) has these doubts. Its top is no saddle, but a structure on the way that stands in for one, so it's rough. Its reaction energy is that of a lower form of the product, to which no way was calculated. Its reaction on SiO₂ has these doubts. Its reaction energy is that of a lower form of the product, to which no way was calculated.", "r²SCAN+rVV10": -8.3, "ωB97M-V": -9.3}, {"member": "RuCp₂ [bis(cyclopentadienyl)ruthenium]", "note": "By r²SCAN+rVV10, on H-terminated Si(110) the precursor is taken up by reacting (Si–H* + RuCp₂ → Si–Ru(C₅H₅)* + CpH), at under 10^-10 s⁻¹. On SiO₂ the precursor is taken up by reacting (O–H* + RuCp₂ → O–Ru(C₅H₅)* + CpH), at under 10^-10 s⁻¹. Its calculated uptake is at least tenfold faster on SiO₂ by all 4 methods. It's under 10^-4 s⁻¹ on both by all 4 methods.", "r²SCAN+rVV10": -7.6, "rev-vdW-DF2": -6.9, "optB88-vdW": -8.0, "HSE06-D3(BJ)": -7.9}, {"member": "RuO₄ [ruthenium tetroxide]", "note": "By r²SCAN+rVV10, on H-terminated Si(110) the precursor is taken up by reacting (Si–H* + RuO₄ → Si–(RuO₄·H)*), at about 10^2 s⁻¹. On H-terminated Si(110) that reaction may have an easier way than the one that is given, so the rate may be too low. On H-terminated Si(110) a reaction whose path wasn't found could be faster. On SiO₂ the precursor is taken up by reacting (O–H* + RuO₄ → O–RuO₃(OH)*), at under 10^-10 s⁻¹, or at about 10^-6 s⁻¹ if that product, which can fall back, is used up at once. Its calculated uptake is at least tenfold faster on H-terminated Si(110) by all 4 methods. Its binding on H-terminated Si(110) has these doubts. In r²SCAN+rVV10 the bound molecule closes the slab's gap, so part of an electron has probably moved between them, and the binding may depend more than usual on the cell and the functional. The search for poses also met a reacted state (RuO₄ → RuO₃(H)* + O*, with what it took from the face in brackets) at about -5.8 eV in r²SCAN+rVV10, below the bound molecule and every product on the surface that is given. No path to it is given, so the molecule may be held more firmly than these values and rates suggest. Its reaction on H-terminated Si(110) has these doubts. Another proposed path, which might be lower, came to nothing in DFT."}, {"member": "SiCl₄ [silicon tetrachloride]", "note": "By r²SCAN+rVV10, on H-terminated Si(110) the precursor is taken up by reacting (Si–H* + SiCl₄ → Si–SiCl₃* + HCl), at under 10^-10 s⁻¹. On SiO₂ the precursor is taken up by reacting (O–H* + SiCl₄ → O–SiCl₃* + HCl), at very roughly 10^-5 s⁻¹. On SiO₂ the top is approximate, so the rate is rough. Its calculated uptake is at least tenfold faster on SiO₂ by all 5 methods. It's under 10^-4 s⁻¹ on both by all 5 methods. Its reaction on SiO₂ has these doubts. Its top is a saddle that a separate search of ours found, and wasn't converged again here."}, {"member": "SiHCl₃ [trichlorosilane]", "note": "By r²SCAN+rVV10, on H-terminated Si(110) the precursor is taken up by reacting (Si–H* + SiHCl₃ → Si–SiHCl₂* + HCl), at under 10^-10 s⁻¹. On SiO₂ the precursor is taken up by reacting (O–H* + SiHCl₃ → O–SiHCl₂* + HCl), at about 10^-4 s⁻¹. On SiO₂ that reaction may have an easier way than the one that is given, so the rate may be too low. Its calculated uptake is at least tenfold faster on SiO₂ by all 5 methods. It's under 10^-4 s⁻¹ on both by rev-vdW-DF2. Its reaction on SiO₂ has these doubts. Its top is that of an earlier step, on the one way that DFT traced back from its path's start, and another way might be lower."}, {"member": "SiH₃Cl [chlorosilane]", "note": "By r²SCAN+rVV10, on H-terminated Si(110) the precursor is taken up by reacting (Si–H* + SiH₃Cl → Si–SiH₂Cl* + H₂), at under 10^-10 s⁻¹. On SiO₂ the precursor is taken up by reacting (O–H* + SiH₃Cl → O–SiH₃* + HCl), at about 10^-4 s⁻¹. Its calculated uptake is at least tenfold faster on SiO₂ by all 5 methods. It's under 10^-4 s⁻¹ on both by all 5 methods."}, {"member": "SiH₃Me [methylsilane]", "note": "By r²SCAN+rVV10, on H-terminated Si(110) the precursor is taken up by reacting (Si–H* + SiH₃Me → Si–SiH₂Me* + H₂), at under 10^-10 s⁻¹. On H-terminated Si(110) that reaction may have an easier way than the one that is given, so the rate may be too low. On SiO₂ the precursor is taken up by reacting (O–H* + SiH₃Me → O–SiH₂Me* + H₂), at about 10^-9 s⁻¹. Its calculated uptake is at least tenfold faster on SiO₂ by all 5 methods. It's under 10^-4 s⁻¹ on both by all 5 methods. Its reaction on H-terminated Si(110) has these doubts. Another proposed path, which might be lower, came to nothing in DFT.", "r²SCAN+rVV10": -11.4, "rev-vdW-DF2": -10.7, "optB88-vdW": -12.1, "HSE06-D3(BJ)": -10.3, "ωB97M-V": -12.2}, {"member": "SiH₄ [silane]", "note": "By r²SCAN+rVV10, on H-terminated Si(110) the precursor is taken up by reacting (Si–H* + SiH₄ → Si–SiH₃* + H₂), at under 10^-10 s⁻¹. On H-terminated Si(110) that reaction may have an easier way than the one that is given, so the rate may be too low. On SiO₂ the precursor is taken up by reacting (O–H* + SiH₄ → O–SiH₃* + H₂), at about 10^-10 s⁻¹. Its calculated uptake is at least tenfold faster on SiO₂ by all 5 methods. It's under 10^-4 s⁻¹ on both by all 5 methods. Its reaction on H-terminated Si(110) has these doubts. Another proposed path, which might be lower, came to nothing in DFT.", "r²SCAN+rVV10": -11.3, "rev-vdW-DF2": -10.7, "optB88-vdW": -11.7, "HSE06-D3(BJ)": -9.9, "ωB97M-V": -11.8}, {"member": "Si₂H₆ [disilane]", "note": "By r²SCAN+rVV10, on H-terminated Si(110) the precursor is taken up by reacting (Si–H* + Si₂H₆ → Si–SiH₃* + SiH₄ (one of its paths)), at under 10^-10 s⁻¹. On SiO₂ the precursor is taken up by reacting (O–H* + Si₂H₆ → O–SiH₂(SiH₃)* + H₂), at about 10^-10 s⁻¹. Its calculated uptake is at least tenfold faster on SiO₂ by all 5 methods. It's under 10^-4 s⁻¹ on both by all 5 methods.", "r²SCAN+rVV10": -10.2, "rev-vdW-DF2": -9.8, "optB88-vdW": -11.5, "HSE06-D3(BJ)": -9.1, "ωB97M-V": -10.7}, {"member": "Si₃H₈ [trisilane]", "note": "By r²SCAN+rVV10, on H-terminated Si(110) the precursor is taken up by reacting (Si–H* + Si₃H₈ → Si–SiH₃* + SiH₃(SiH₃)), at under 10^-10 s⁻¹. On SiO₂ the precursor is taken up by reacting (O–H* + Si₃H₈ → O–SiH(SiH₃)₂* + H₂), at about 10^-10 s⁻¹. Its calculated uptake is at least tenfold faster on SiO₂ by all 5 methods. It's under 10^-4 s⁻¹ on both by all 5 methods.", "r²SCAN+rVV10": -10.3, "rev-vdW-DF2": -10.1, "optB88-vdW": -12.0, "HSE06-D3(BJ)": -9.6, "ωB97M-V": -11.3}, {"member": "SnCl₄ [tin tetrachloride]", "note": "By r²SCAN+rVV10, on H-terminated Si(110) the precursor is taken up by reacting (Si–H* + SnCl₄ → Si–SnCl₃* + HCl), at under 10^-10 s⁻¹. On SiO₂ the precursor is taken up by reacting (O–H* + SnCl₄ → O–SnCl₃* + HCl), at about 10^0 s⁻¹. On SiO₂ that reaction may have an easier way than the one that is given, so the rate may be too low. Its calculated uptake is at least tenfold faster on SiO₂ by all 4 methods. Its reaction on SiO₂ has these doubts. A path with a saddle 0.21 eV lower was passed over, for its poorer product or its other stages."}]}, {"quantity": "the precursor's binding energy on the first clean surface less that on the second, in eV, which is negative where the first binds it more strongly", "methods_and_checks": ["Plane-wave PAW DFT, on periodic slabs. Learned potentials quenched any glass and proposed the poses and paths, and r²SCAN+rVV10 refined the lowest, so it gives the structures, bond lengths and charges. The other functionals' energies are single points on those structures, with hybrids only where the slab has a gap. A lower pose or path may exist, and only a few sorts of first reaction were searched. This method's transition states missed our check against measurements: r²SCAN+rVV10 put 18 of 19, mostly of small molecules on silicon and metals, lower against the gas than experiments do, and was off by 0.38 eV on average (76% of their mean size, or 3.7 decades in a rate at 250 °C), and rev-vdW-DF2 by 0.30 eV (59%). A second check judged r²SCAN+rVV10's mean errors by pass marks that we fixed beforehand. Its measurements are mostly of small molecules, and its desorptions mostly of weakly bound ones, near 200 K. The 55 free-energy barriers to desorption from metals were 22% off, mostly too high, which passes, but is no better than guessing one value for all (rev-vdW-DF2 was 30% off, mostly too low, and misses). Without Au and Ag r²SCAN+rVV10's error is 32%, which would miss. The 31 on bare oxides and graphite were 18% off, which passes (rev-vdW-DF2 was 29% off, and misses). The 20 prefactors of desorption were 1.5 decades off, mostly too high, which only just passes, but is no better than guessing one value for all. The 16 free-energy barriers to a first reaction on metals were 26% off, mostly too low, which misses (rev-vdW-DF2 was 26% off, mostly too low, and misses). The 14 free-energy barriers to a layer's decomposition on metals were 51% off, mostly too high, which misses, and is no better than guessing one value for all (rev-vdW-DF2 was 50% off, and misses). The worst was four times too high, in a perfect layer that left its fragments no free site, and 3 more layers gave no value. The 10 chances that a precursor reacts at a collision were 4.2 decades off, too high in 8, which misses, and is no better than guessing one value for all (rev-vdW-DF2 was 4.0 decades off, too high in 8, and misses). About half of those references are our estimates from the dose that saturates a face, whereas the calculation is for its best site. The 12 chances that H₂ or CH₄ reacts at a collision with a metal were 1.6 decades off, too high in 12, which passes (rev-vdW-DF2 was 1.0 decades off, too high in 10, and passes). The 43 full layers' densities were 27% off, which misses. On metals the outcome was right for 42 of 43 molecules that react on heating, and 18 of 27 that leave whole, which misses. Another 5 of its slowest cases hadn't ended. No rate was checked for a precursor of Mo, Ru or Hf, on a native oxide, or for any precursor on a layer. These are calculated steps on ideal slabs, and no forecast of whether or where a film grows, even where the methods agree. A rule that we built on such steps called 22 of 50 published cases of selective deposition rightly (44%), where always saying “no selectivity” gets 25."], "members": [{"member": "AsH₃ [arsine]", "r²SCAN+rVV10": 0.28, "rev-vdW-DF2": 0.25, "optB88-vdW": 0.29, "HSE06-D3(BJ)": 0.31, "ωB97M-V": 0.24}, {"member": "BCl₃ [boron trichloride]", "r²SCAN+rVV10": 0.56, "rev-vdW-DF2": 0.43, "optB88-vdW": 0.39, "HSE06-D3(BJ)": 0.51, "ωB97M-V": 0.46}, {"member": "B₂H₆ [diborane]", "r²SCAN+rVV10": 0.2, "rev-vdW-DF2": 0.19, "optB88-vdW": 0.25, "HSE06-D3(BJ)": 0.22, "ωB97M-V": 0.18}, {"member": "GeCl₄ [germanium tetrachloride]", "r²SCAN+rVV10": 0.3, "rev-vdW-DF2": 0.25, "optB88-vdW": 0.37, "HSE06-D3(BJ)": 0.34, "ωB97M-V": 0.26}, {"member": "GeH₄ [germane]", "r²SCAN+rVV10": 0.17, "rev-vdW-DF2": 0.14, "optB88-vdW": 0.21, "HSE06-D3(BJ)": 0.19, "ωB97M-V": 0.17}, {"member": "Ge₂H₆ [digermane]", "r²SCAN+rVV10": 0.29, "rev-vdW-DF2": 0.27, "optB88-vdW": 0.38, "HSE06-D3(BJ)": 0.33, "ωB97M-V": 0.26}, {"member": "Hf(MeCp)₂Me(OMe) [methoxo(methyl)bis(methylcyclopentadienyl)hafnium]", "r²SCAN+rVV10": 0.98, "rev-vdW-DF2": 0.88, "optB88-vdW": 1.03, "HSE06-D3(BJ)": 0.98, "ωB97M-V": 0.9}, {"member": "Hf(NEtMe)₄ [tetrakis(ethylmethylamido)hafnium]", "note": "Its binding on H-terminated Si(110) has these doubts. The bound molecule comes within 2.7 Å of its periodic image, so its energy includes that contact.", "r²SCAN+rVV10": 0.99, "rev-vdW-DF2": 0.79, "optB88-vdW": 0.92, "HSE06-D3(BJ)": 0.82, "ωB97M-V": 0.92}, {"member": "HfCl₄ [hafnium tetrachloride]", "r²SCAN+rVV10": 0.95, "rev-vdW-DF2": 0.68, "optB88-vdW": 0.78, "HSE06-D3(BJ)": 0.83, "ωB97M-V": 0.98}, {"member": "HfCp(NMe₂)₃ [(cyclopentadienyl)tris(dimethylamido)hafnium]", "note": "Its binding on SiO₂ has these doubts. One of its paths starts from a minimum at about -1.8 eV in r²SCAN+rVV10, which lies below the bound molecule but wasn't counted as whole. A molecule that settles there is held more firmly, and may face higher barriers, than is given.", "r²SCAN+rVV10": 0.7, "rev-vdW-DF2": 0.57, "optB88-vdW": 0.69, "HSE06-D3(BJ)": 0.64, "ωB97M-V": 0.57}, {"member": "Mo(CO)₆ [hexacarbonylmolybdenum]", "note": "Its binding on H-terminated Si(110) has these doubts. D3's coefficients for Mo switch near these structures, by a step of about 0.09 eV for each such atom, so HSE06-D3(BJ)'s values are less sure.", "r²SCAN+rVV10": 0.42, "rev-vdW-DF2": 0.33, "optB88-vdW": 0.5, "HSE06-D3(BJ)": 0.46, "ωB97M-V": 0.39}, {"member": "MoCl₅ [molybdenum pentachloride]", "r²SCAN+rVV10": 0.59, "rev-vdW-DF2": 0.43, "optB88-vdW": 0.54, "HSE06-D3(BJ)": 0.53}, {"member": "MoOCl₄ [tetrachlorooxomolybdenum]", "note": "Its binding on H-terminated Si(110) has these doubts. In r²SCAN+rVV10 both the bound molecule and the face have gained spin, so an electron has probably moved between them, and the binding includes that. D3's coefficients for Mo switch near these structures, by a step of about 0.09 eV for each such atom, so HSE06-D3(BJ)'s values are less sure.", "r²SCAN+rVV10": 0.33, "rev-vdW-DF2": 0.16, "optB88-vdW": 0.17, "HSE06-D3(BJ)": 0.25}, {"member": "PCl₃ [phosphorus trichloride]", "r²SCAN+rVV10": 0.32, "rev-vdW-DF2": 0.27, "optB88-vdW": 0.42, "HSE06-D3(BJ)": 0.33, "ωB97M-V": 0.31}, {"member": "PH₂(tBu) [(tert-butyl)phosphine]", "r²SCAN+rVV10": 0.56, "rev-vdW-DF2": 0.51, "optB88-vdW": 0.61, "HSE06-D3(BJ)": 0.6, "ωB97M-V": 0.47}, {"member": "PH₃ [phosphine]", "r²SCAN+rVV10": 0.34, "rev-vdW-DF2": 0.31, "optB88-vdW": 0.35, "HSE06-D3(BJ)": 0.35, "ωB97M-V": 0.28}, {"member": "Ru(tmm)(CO)₃ [tricarbonyl(trimethylenemethane)ruthenium]", "r²SCAN+rVV10": 0.49, "rev-vdW-DF2": 0.38, "optB88-vdW": 0.56, "HSE06-D3(BJ)": 0.49, "ωB97M-V": 0.45}, {"member": "RuCp₂ [bis(cyclopentadienyl)ruthenium]", "r²SCAN+rVV10": 0.62, "rev-vdW-DF2": 0.52, "optB88-vdW": 0.61, "HSE06-D3(BJ)": 0.54, "ωB97M-V": 0.54}, {"member": "RuO₄ [ruthenium tetroxide]", "note": "Its binding on H-terminated Si(110) has these doubts. In r²SCAN+rVV10 the bound molecule closes the slab's gap, so part of an electron has probably moved between them, and the binding may depend more than usual on the cell and the functional. The search for poses also met a reacted state (RuO₄ → RuO₃(H)* + O*, with what it took from the face in brackets) at about -5.8 eV in r²SCAN+rVV10, below the bound molecule and every product on the surface that is given. No path to it is given, so the molecule may be held more firmly than these values and rates suggest.", "r²SCAN+rVV10": 0.29, "rev-vdW-DF2": 0.18, "optB88-vdW": 0.3, "HSE06-D3(BJ)": 0.33}, {"member": "SiCl₄ [silicon tetrachloride]", "r²SCAN+rVV10": 0.29, "rev-vdW-DF2": 0.24, "optB88-vdW": 0.37, "HSE06-D3(BJ)": 0.33, "ωB97M-V": 0.25}, {"member": "SiHCl₃ [trichlorosilane]", "r²SCAN+rVV10": 0.34, "rev-vdW-DF2": 0.28, "optB88-vdW": 0.41, "HSE06-D3(BJ)": 0.38, "ωB97M-V": 0.32}, {"member": "SiH₃Cl [chlorosilane]", "r²SCAN+rVV10": 0.34, "rev-vdW-DF2": 0.3, "optB88-vdW": 0.38, "HSE06-D3(BJ)": 0.35, "ωB97M-V": 0.33}, {"member": "SiH₃Me [methylsilane]", "r²SCAN+rVV10": 0.28, "rev-vdW-DF2": 0.27, "optB88-vdW": 0.36, "HSE06-D3(BJ)": 0.32, "ωB97M-V": 0.27}, {"member": "SiH₄ [silane]", "r²SCAN+rVV10": 0.18, "rev-vdW-DF2": 0.16, "optB88-vdW": 0.22, "HSE06-D3(BJ)": 0.19, "ωB97M-V": 0.18}, {"member": "Si₂H₆ [disilane]", "r²SCAN+rVV10": 0.28, "rev-vdW-DF2": 0.26, "optB88-vdW": 0.37, "HSE06-D3(BJ)": 0.32, "ωB97M-V": 0.26}, {"member": "Si₃H₈ [trisilane]", "r²SCAN+rVV10": 0.32, "rev-vdW-DF2": 0.27, "optB88-vdW": 0.41, "HSE06-D3(BJ)": 0.35, "ωB97M-V": 0.29}, {"member": "SnCl₄ [tin tetrachloride]", "r²SCAN+rVV10": 0.36, "rev-vdW-DF2": 0.27, "optB88-vdW": 0.39, "HSE06-D3(BJ)": 0.34, "ωB97M-V": 0.32}], "agreement": {"margin": 0.05, "all methods": {"on_each_member's_sign": {"agree": 27, "disagree": 0}, "on_each_pair's_order": {"agree": 217, "disagree": 6, "too_close_to_tell": 128}}, "rev-vdW-DF2 against r²SCAN+rVV10": {"on_each_member's_sign": {"agree": 27, "disagree": 0}, "on_each_pair's_order": {"agree": 237, "disagree": 0, "too_close_to_tell": 114}, "mean_difference": -0.0807, "mean_absolute_difference_as_percent_of_the_mean_size": 18.5, "mean_absolute_difference_in_changes_between_members_as_percent_of_their_mean_size": 28.2}, "optB88-vdW against r²SCAN+rVV10": {"on_each_member's_sign": {"agree": 27, "disagree": 0}, "on_each_pair's_order": {"agree": 232, "disagree": 3, "too_close_to_tell": 116}, "mean_difference": 0.0189, "mean_absolute_difference_as_percent_of_the_mean_size": 15.2, "mean_absolute_difference_in_changes_between_members_as_percent_of_their_mean_size": 33.4}, "HSE06-D3(BJ) against r²SCAN+rVV10": {"on_each_member's_sign": {"agree": 27, "disagree": 0}, "on_each_pair's_order": {"agree": 244, "disagree": 1, "too_close_to_tell": 106}, "mean_difference": -0.00519, "mean_absolute_difference_as_percent_of_the_mean_size": 9.7, "mean_absolute_difference_in_changes_between_members_as_percent_of_their_mean_size": 23.7}, "ωB97M-V against r²SCAN+rVV10": {"on_each_member's_sign": {"agree": 24, "disagree": 0}, "on_each_pair's_order": {"agree": 210, "disagree": 0, "too_close_to_tell": 66}, "mean_difference": -0.04, "mean_absolute_difference_as_percent_of_the_mean_size": 9.7, "mean_absolute_difference_in_changes_between_members_as_percent_of_their_mean_size": 15.9}}}]}